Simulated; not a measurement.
{"formula": "LiIrF5", "space_group": "C2/c", "property": "magnetic ordering temperature, exchange couplings and magnons", "method": {"name": "r²SCAN fit to collinear orders' energies, with a classical Monte Carlo", "program": "The DFT code and UppASD 6.0.2", "known_error": "On insulators in our tests, it came within a quarter of the measured ordering temperature for 8 of 17, and was mostly too high."}, "notes": ["These values belong to the calculated collinear order, which may well not be the real one, and another order would have others.", "The couplings are from the energies of collinear orders, with the relaxed crystal held. 16 runs were made, in cells of up to 28 atoms. The k-meshes have 60 to 128 points.", "The model leaves out anisotropy, which can hold a collinear order against a small gain.", "The Curie–Weiss temperature is much rougher than an ordering temperature, and can have the wrong sign where couplings compete.", "A coupling's neighbours are the number of such pairs that an atom of its first site has, on average.", "With the same couplings, quantum spins S would have mean-field and Curie–Weiss temperatures (S + 1)/S times as large as these classical ones.", "The values leave out spin–orbit coupling.", "The remaining notes are on the crystal's structure and ground state.", "The magnetic orders were compared without spin–orbit coupling, which is strong on Ir, and can change which is lowest.", "r²SCAN can choose the wrong magnetic order, or give one to a crystal that really has none."], "caution": "Some of these results are doubtful; see the notes after them.", "values": {"neel_temperature_K": null, "mean_field_temperature_K": null, "curie_weiss_temperature_K": -5.8, "model_keeps_the_order": false, "magnon_bandwidth_meV": null, "mean_spins_with_what_they_induce_μB": {"Ir": 1.0}, "chief_couplings": [{"pair": "Ir–Ir", "distance_Å": 3.72, "neighbours": 2, "spins": "opposed", "J_meV": -0.21}, {"pair": "Ir–Ir", "distance_Å": 5.28, "neighbours": 2, "spins": "opposed", "J_meV": -0.47}, {"pair": "Ir–Ir", "distance_Å": 5.28, "neighbours": 2, "spins": "opposed", "J_meV": 0.08}, {"pair": "Ir–Ir", "distance_Å": 5.28, "neighbours": 4, "spins": "parallel", "J_meV": -0.07}, {"pair": "Ir–Ir", "distance_Å": 6.57, "neighbours": 2, "spins": "parallel", "J_meV": 0.0}, {"pair": "Ir–Ir", "distance_Å": 7.4, "neighbours": 2, "spins": "opposed", "J_meV": 0.0}, {"pair": "Ir–Ir", "distance_Å": 7.43, "neighbours": 2, "spins": "parallel", "J_meV": -0.01}]}, "structure": {"cell": {"a": 8.262, "b": 6.572, "c": 7.43, "beta": 116.47}, "sites": [["Li", "4e", 0, 0.4688, 0.25], ["Ir", "4a", 0, 0, 0], ["F", "4e", 0, 0.8871, 0.25], ["F", "8f", 0.0354, 0.2809, 0.4574], ["F", "8f", 0.2449, 0.4556, 0.8582]], "relaxed_in": "r²SCAN", "starting_structure": "a calculated one from the Alexandria database"}, "ground_state": {"method": "r²SCAN", "program": "dft", "energy_above_hull_meV_per_atom": 18, "magnetic_order": "antiferromagnetic"}, "notes_on_the_results": {"notes": ["Some of its fitted couplings may be false, so none of these values can be relied on.", "They are fitted to E = −Σ J e·e over pairs of unit vectors, so a positive J favours parallel spins. There are 7 couplings, out to 7.4 Å, which take in those of longer bonds. The fit has no separate term for one bond within that reach, at 7.44 Å, so its coupling is either missing or taken in by others. The fit misses the energies by 0.00 meV per spin, where those energies span 1.2 meV per spin.", "All of one atom's couplings add up to: Ir +0.91 meV. In such a sum each counts as positive where it favours this order. In the model, parallel spins lie 1.2 meV per spin above this order, with the structure held.", "Cooled in UppASD, the model ends in a spiral or canted state, 0.11 meV per spin below this order. That gain is 20.1% of the cooled state's energy. In that state the Ir–Ir pairs at 5.28 Å that are opposed in this order have a mean cosine of 0.00, and the Ir–Ir pairs at 5.28 Å that are parallel in this order have a mean cosine of 0.00.", "In a classical Monte Carlo (UppASD) the cooled state orders at 1.6 K, against 4.4 K in mean field. Since that state isn't the collinear order that was calculated, neither of its temperatures is given as a value.", "The fit has strong couplings of opposite signs at about 5.3 Å. They may stand in for a longer bond that it lacks, in which case its ordering temperature and magnons may be far off.", "The remaining notes are on the crystal's structure and ground state.", "Without a U, the gap in r²SCAN of a compound with moments on an open d shell can be several times too narrow."]}, "run_times": {"this_property": ["r²SCAN single point, 16 runs (spin-polarised): from 9 s (28 atoms, 64 k-points) to 54 s (28 atoms, 72 k-points) on 16 vCPUs, summing to 6.0 min.", "UppASD, classical Heisenberg Monte Carlo temperature scan with the model's ground state (4 spins and 32 couplings per cell, supercells of some thousands of spins): 57 s on 16 vCPUs (AMD EPYC).", "Together these used 1.8 vCPU-hours."]}}